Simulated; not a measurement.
{"formula": "RbLiWS4", "space_group": "P2_1/m", "property": "spin–orbit splittings at the band edges", "method": {"name": "r²SCAN with spin–orbit coupling", "program": "dft", "known_error": "In our tests on 11 semiconductors with no atom heavier than tellurium, r²SCAN's split-off energies were typically 5% under the measured ones (in Carrier and Wei, arXiv:cond-mat/0403409), while its gaps are usually too narrow, and its spin splittings have had only one test against measurement (Sakano et al., arXiv:1205.3005)."}, "notes": ["The bands, and so the gap, were made self-consistent with spin–orbit coupling, with no atom moved.", "The crystal has an inversion, which with time reversal keeps every level twofold, so no band's spins are split.", "Coordinates of k are in the reciprocal axes of the conventional cell.", "The remaining notes are on the crystal's structure and ground state.", "The gap in r²SCAN+rVV10 is typically 20 to 30% too narrow, by our tests."], "values": {"r²SCAN_gap_without_the_coupling_eV": 1.82, "r²SCAN_gap_with_the_coupling_eV": 1.81, "valence_top_at": "zone-boundary point k = (0.5, 0, −0.5)", "conduction_bottom_at": "zone-boundary point k = (0, 0, 0.5)", "valence_spin_splitting_meV": 0, "valence_spin_splitting_coefficient_α_eV_Å": 0, "conduction_spin_splitting_meV": 0, "conduction_spin_splitting_coefficient_α_eV_Å": 0}, "structure": {"cell": {"a": 5.948, "b": 7.147, "c": 9.2, "beta": 108.26}, "sites": [["Rb", "2e", 0.2015, 0.25, 0.3942], ["Li", "2e", 0.1893, 0.25, 0.8479], ["W", "2e", 0.6646, 0.25, 0.7992], ["S", "2e", 0.8295, 0.25, 0.6144], ["S", "2e", 0.9455, 0.25, 1.0184], ["S", "4f", 0.4388, 0.0035, 0.7808]], "relaxed_in": "r²SCAN+rVV10", "starting_structure": "a calculated one from the Alexandria database"}, "ground_state": {"method": "r²SCAN+rVV10", "program": "dft", "energy_above_hull_meV_per_atom": 62, "magnetic_order": "none"}, "notes_on_the_results": {"notes": ["Without the coupling, neither edge is a threefold level that lies clear of the other bands, so no split-off energy is given."]}, "run_times": {"this_property": ["r²SCAN single point (14 atoms, 24 k-points): 9 s on 4 vCPUs (Intel Xeon).", "r²SCAN single point (14 atoms, 120 k-points): 9 s on 16 vCPUs (Intel Xeon).", "r²SCAN single point with band energies (14 atoms, 24 k-points, bands at 75 k-points): 27 s on 16 vCPUs (Intel Xeon).", "r²SCAN single point with band energies (14 atoms, 24 k-points, bands at 10 k-points): 13 s on 4 vCPUs (Intel Xeon).", "r²SCAN+SOC single point with band energies (14 atoms, 24 k-points, with a search for the band edges over many further k-points): 9 s on 16 vCPUs (AMD EPYC).", "Together these used 13 vCPU-minutes."]}}